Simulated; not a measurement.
{"formula": "Tl6SeI4", "space_group": "P4/mnc", "property": "relaxed structure and ground state", "method": {"name": "optB88-vdW", "program": "VASP 6.6.1", "in_general": "The crystal is relaxed with density functional theory in VASP, a plane-wave PAW code, using optB88-vdW, a nonlocal van der Waals functional, with spin. DFT starts from a learned potential's guess (PET-MAD or PET-OMat) where that lies near the starting structure, and from the starting structure too where the guess goes far. A few collinear magnetic orders are tried wherever a moment survives, and the relaxation keeps the starting symmetry unless such an order lowers it. All this is at 0 K, for perfectly ordered crystals, without zero-point energy, spin–orbit coupling or a Hubbard U. VASP gives the energies, forces and stresses, and our own optimiser moves the atoms and the cell, with the stress corrected for the finite cutoff.", "caveats": ["Spin–orbit coupling, which is left out, may narrow this gap. In our tests on 202 insulators with thallium, pooled over methods from PBE and r²SCAN to hybrids and G₀W₀, it took 0.15 eV off the gap in the median, and up to 1.0."]}, "values": {"volume_Å3_per_atom": 38.15, "density_g_per_cm3": 7.17, "formation_energy_eV_per_atom": -0.607, "band_gap_eV": 1.49, "least_direct_gap_eV": 1.49, "magnetic_order": "none"}, "structure": {"cell": {"a": 9.266, "c": 9.776}, "sites": [["Tl", "4e", 0, 0, 0.3063], ["Tl", "8h", 0.1108, 0.3164, 0], ["Se", "2a", 0, 0, 0], ["I", "8g", 0.1629, 0.6629, 0.25]], "relaxed_in": "optB88-vdW", "starting_structure": "a measured one from the Crystallography Open Database", "before_relaxation": {"space_group": "P4/mnc", "cell": {"a": 9.178, "c": 9.675}, "sites": [["Tl", "4e", 0, 0, 0.3054], ["Tl", "8h", 0.1095, 0.317, 0], ["Se", "2a", 0, 0, 0], ["I", "8g", 0.163, 0.663, 0.25]]}}, "measured": ["Measured at an unlisted temperature: a = 9.178 Å and c = 9.675 Å (Johnsen et al., Journal of the American Chemical Society, 2011; COD 4106340). The relaxed volume is 3.0% larger. In the measured cell, the relaxed fractional coordinates put every atom within 0.02 Å of its measured place."], "notes_on_the_results": {"notes": ["Relaxed Tl₆SeI₄: space group P4/mnc, 22 atoms in the primitive cell, 38.15 Å³ per atom, 7.17 g/cm³", "Neighbours: Tl1 has 1 Se at 2.99 Å, 4 I at 3.51 Å and 1 Tl at 3.79 Å. Tl2 has 1 Se at 3.11 Å, 6 I (2 at 3.52, 2 at 3.53 and 2 at 4.06 Å) and 1 Tl at 3.97 Å. Se has 6 Tl (2 at 2.99 and 4 at 3.11 Å). I has 8 Tl (6 at 3.51 to 3.53 and 2 at 4.06 Å).", "Formation energy: −0.607 eV per atom, from hcp Tl (space group P6_3/mmc), trigonal Se (space group P3_121) and solid I₂ (space group Cmce).", "Magnetism: no moments survive from a start with parallel spins.", "Band gap (optB88-vdW): 1.49 eV, direct, at Γ. Spin–orbit coupling, which is left out, may narrow this gap. In our tests on 202 insulators with thallium, pooled over methods from PBE and r²SCAN to hybrids and G₀W₀, it took 0.15 eV off the gap in the median, and up to 1.0."]}, "run_times": {"this_calculation": ["VASP, optB88-vdW single point (22 atoms, 8 k-points, spin-polarised, light settings): 2.8 min on 32 vCPUs (AMD EPYC).", "The learned potential PET-OMat, finite-difference Hessian to precondition DFT's relaxation, 2 runs (22 atoms): 11 to 15 s each on 4 vCPUs (AMD EPYC).", "VASP, optB88-vdW relaxation, 2 runs (22 atoms): 7.0 min (8 k-points, 5 steps) and 7.2 min (36 k-points, 3 steps) on 32 vCPUs.", "VASP, optB88-vdW single point with band energies (22 atoms, 3×3×3 k-mesh, bands at 57 k-points): 7.5 min on 32 vCPUs (AMD EPYC).", "Together these used 13 vCPU-hours."]}}